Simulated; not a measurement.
{"formula": "FeAu", "space_group": "P4/mmm", "property": "magnetocrystalline anisotropy and orbital moments", "method": {"name": "r²SCAN with spin–orbit coupling, in the projected form, by second variation, summed by tetrahedra", "program": "dft", "known_error": "On 20 ferromagnetic metals in our tests, given their measured structures and orders, it had the measured easy direction for 16 and the anisotropy constant within a factor of two for 10, but another order can reverse its sign. r²SCAN has no unique form for spins that can tilt. On 60 random magnets with small cells, in the DFT code but with smearing, older PAW data and coarser k-meshes, the spin–orbit part in its multicollinear form, which we trust less, differed from the projected form's by a median of 21%, and had the other sign for 6. In the projected form, second variation came within 10% of self-consistent runs for 56 of the 58 of those that had both."}, "notes": ["The anisotropy is for 0 K, and includes the dipolar energy. We haven't tested the orbital moments against measurements.", "The remaining notes are on the crystal's structure and ground state.", "r²SCAN puts the magnetic metals Cr, Fe and Co too low in energy beside many of their compounds, so one that has been made can seem unstable, most of all where that element is among its competing phases.", "r²SCAN can give a metal moments that are too large, or that the real one lacks, and can choose the wrong order."], "caution": "Some of these results are doubtful; see the notes after them.", "values": {"anisotropy_constant_MJ_per_m3": -0.24, "anisotropy_energy_meV_per_magnetic_atom": -0.045, "easy_plane_at_right_angles_to": "c", "direction_is_clear_of_the_k_point_error": false, "spin_magnetisation_T": 1.21, "orbital_moments_μB": {"spins along c": {"Fe": 0.056, "Au": 0.026}, "spins along [110]": {"Fe": 0.033, "Au": 0.042}}}, "structure": {"cell": {"a": 2.78, "c": 3.899}, "sites": [["Fe", "1a", 0, 0, 0], ["Au", "1d", 0.5, 0.5, 0.5]], "relaxed_in": "r²SCAN", "starting_structure": "a calculated one from the Materials Cloud three-dimensional crystals database, as copied in the data set Massive Atomic Diversity"}, "ground_state": {"method": "r²SCAN", "program": "dft", "energy_above_hull_meV_per_atom": 111, "magnetic_order": "ferromagnetic"}, "notes_on_the_results": {"notes": ["Spin–orbit coupling is added to the collinear state by second variation. In r²SCAN the spin moments within atomic spheres are Fe 3.22, Au 0.05 μB.", "The spins come out lying in the plane at right angles to c. Along c they cost 0.045 meV per magnetic atom more, so K = −0.241 MJ/m³, to within about 0.141 from the k-points and how they are summed. K is too near its error, so which direction is easier isn't settled.", "In meV per magnetic atom, the energy along [110] less that along c is made of +0.017 from spin–orbit coupling in second variation with smearing, −0.013 from removing the smearing and −0.050 from the dipolar fields between the atoms (without a sample's shape). Half the change in each element's spin–orbit energy is Fe +0.552, Au −0.525. That splits what two elements cause together equally between them, and would add up to the first part if second order were exact. The shares leave out what removing the smearing adds, so they are at best a rough guide to which element causes the anisotropy.", "Orbital moments are means over a site's atoms, projected on orthogonalised (Löwdin) atomic orbitals, in second variation, and positive where parallel to the atom's spin.", "The anisotropy field 2|K|/M would be 0.50 T, but no field, magnetic hardness or energy product is given as a value, since K's sign isn't settled.", "The elements' parts nearly cancel, so second variation may be far off a self-consistent result.", "The dipolar part is summed over the spin density of the run without spin–orbit coupling. It leaves out each atom's field on itself, taking an atom to be all the points that lie nearest to it. With touching spheres as the atoms, it would be −0.047 meV per magnetic atom, in place of −0.050.", "In its projected form, r²SCAN sees the spin density only along the direction that is being tested, so a tilt of the spins away from that direction has no exchange field.", "By the DFT code's own check, second variation's spin–orbit part may be off even in sign, through terms of higher order in the coupling or too coarse a k-mesh.", "The finest k-mesh has 37,044 points. The directions' energies are summed on it by tetrahedra, which have no smearing but converge more slowly with the k-mesh. The density, the spin and orbital moments and the elements' shares have a Gaussian smearing of 0.1 eV. The PAW data and the cutoff, of 561 eV, are the defaults of the DFT code."]}, "run_times": {"this_property": ["r²SCAN single point (2 atoms, 1,372 k-points, spin-polarised): 10 s on 4 vCPUs (Intel Xeon).", "NumPy and SciPy, dipolar sum over the spin density: 1 s on 4 vCPUs (Intel Xeon).", "r²SCAN single point with force-theorem magnetic anisotropy, continued from the converged state, 2 runs (2 atoms, 1,372 k-points, spin-polarised): 86 s (10,976-point k-mesh for the non-self-consistent bands) and 2.9 min (37,044-point k-mesh for the non-self-consistent bands) on 4 vCPUs (Intel Xeon).", "Together these used 18 vCPU-minutes."]}}